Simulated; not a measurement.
{"series": "Selective deposition: a molecule's loss from a layer of Hthd [2,2,6,6-tetramethyl-3,5-heptanedione (enol)] on each surface, by H₂O [water]", "what_changes": "the surface", "about": "These values are gathered from the members' own records, and the series may have further members that aren't given here. A pair of members is compared in the methods that have both. The methods disagree on it if two put it in opposite orders, each by more than any stated margin, and it's otherwise too close to tell if one is within that margin. Signs are counted likewise. A percentage is null where the mean size is within the margin. Agreement between methods doesn't show that they're right.", "quantities": [{"quantity": "the energy of the fastest reaction's top, from the reactants, in eV", "methods_and_checks": ["Each member is the first loss from one small, full layer, of a molecule from its better-held half (or of the nearest pairs, for a disulfide). A molecule's going back as it came is left out of the losses by heat. Which sorts were searched depends on what lies near those molecules, such as a proton of the face's, so a difference between members may be their packings' doing. A lower path, or another reaction altogether, may exist. Plane-wave PAW DFT on slabs in the DFT code. Learned potentials proposed the structures, r²SCAN+rVV10 converged them, and any other method is a single point on those. Energies have no zero-point terms. The fastest of the searched reactions is taken for each member, by transition-state theory at 250 °C and 10 Pa, so its sort can change along the series. No rate can exceed the gas's collisions with a site. A star marks what is bound to the surface, and an amorphous face is one small patch, whose sites may not be typical. A product can fall back until its by-product leaves, or until a further step uses it up, which is assumed to take a second. An H atom that splits off an arriving molecule on a metal is assumed not to return. This method's transition states missed our check against measurements: r²SCAN+rVV10 put 18 of 19, mostly of small molecules on silicon and metals, lower against the gas than experiments do, and was off by 0.38 eV on average (76% of their mean size, or 3.7 decades in a rate at 250 °C), and rev-vdW-DF2 by 0.30 eV (59%). A second check judged r²SCAN+rVV10's mean errors by pass marks that we fixed beforehand. Its measurements are mostly of small molecules, and its desorptions mostly of weakly bound ones, near 200 K. The 55 free-energy barriers to desorption from metals were 22% off, mostly too high, which passes, but is no better than guessing one value for all (rev-vdW-DF2 was 30% off, mostly too low, and misses). Without Au and Ag r²SCAN+rVV10's error is 32%, which would miss. The 31 on bare oxides and graphite were 18% off, which passes (rev-vdW-DF2 was 29% off, and misses). The 20 prefactors of desorption were 1.5 decades off, mostly too high, which only just passes, but is no better than guessing one value for all. The 16 free-energy barriers to a first reaction on metals were 26% off, mostly too low, which misses (rev-vdW-DF2 was 26% off, mostly too low, and misses). The 14 free-energy barriers to a layer's decomposition on metals were 51% off, mostly too high, which misses, and is no better than guessing one value for all (rev-vdW-DF2 was 50% off, and misses). The worst was four times too high, in a perfect layer that left its fragments no free site, and 3 more layers gave no value. The 10 chances that a precursor reacts at a collision were 4.2 decades off, too high in 8, which misses, and is no better than guessing one value for all (rev-vdW-DF2 was 4.0 decades off, too high in 8, and misses). About half of those references are our estimates from the dose that saturates a face, whereas the calculation is for its best site. The 12 chances that H₂ or CH₄ reacts at a collision with a metal were 1.6 decades off, too high in 12, which passes (rev-vdW-DF2 was 1.0 decades off, too high in 10, and passes). The 43 full layers' densities were 27% off, which misses. On metals the outcome was right for 42 of 43 molecules that react on heating, and 18 of 27 that leave whole, which misses. Another 5 of its slowest cases hadn't ended. No rate was checked for a precursor of Mo, Ru or Hf, on a native oxide, or for any precursor on a layer. These are calculated steps on ideal slabs, and no forecast of whether or where a film grows, even where the methods agree. A rule that we built on such steps called 22 of 50 published cases of selective deposition rightly (44%), where always saying “no selectivity” gets 25."], "members": [{"member": "amorphous HfO₂ with 6.7 OH per nm²", "note": "C₁₁H₁₉O₂* + H₂O → Hthd + OH*. In r²SCAN+rVV10 its products lie 0.45 eV above that top, which can matter more to its rate. ", "r²SCAN+rVV10": 0.69, "rev-vdW-DF2": 0.81, "optB88-vdW": 0.75, "HSE06-D3(BJ)": 0.89, "ωB97M-V": 0.7}, {"member": "amorphous SiO₂ with 4.1 OH per nm²", "note": "C₁₁H₁₉O₂* + H₂O → Hthd + OH*. The layer is crowded, in that its weakest molecule gains up to 0.5 eV less than a lone one in r²SCAN+rVV10. Any one molecule's loss can relieve that, so a fast loss may only thin the layer.", "r²SCAN+rVV10": 0.72, "rev-vdW-DF2": 0.76, "optB88-vdW": 0.75, "HSE06-D3(BJ)": 0.88, "ωB97M-V": 0.92}, {"member": "amorphous Si₃N₄ with 4.3 NH₂ and 4.3 NH per nm²", "note": "C₁₁H₁₉O₂* + H₂O → Hthd + OH*.", "r²SCAN+rVV10": 0.54, "rev-vdW-DF2": 0.53, "optB88-vdW": 0.59, "HSE06-D3(BJ)": 0.66, "ωB97M-V": 0.85}, {"member": "bare Cu(111)", "note": "C₁₁H₁₉O₂* + H₂O → Hthd + OH*. In r²SCAN+rVV10 its products lie 0.95 eV above that top, which can matter more to its rate. Its cell is the wider one. The face has rearranged under the bound molecule, in that 3 of its Cu–O bonds parted. The binding includes that, and no barrier to it was searched for. ", "r²SCAN+rVV10": -0.28, "rev-vdW-DF2": -0.34, "optB88-vdW": -0.38}, {"member": "bare Ru(0001)", "note": "C₁₁H₁₉O₂* + H₂O → Hthd + OH*. In r²SCAN+rVV10 its products lie 1.59 eV above that top, which can matter more to its rate. Its cell is the wider one. The layer is crowded, in that its weakest molecule gains 1.6 eV less than a lone one in r²SCAN+rVV10. Any one molecule's loss can relieve that, so a fast loss may only thin the layer. ", "r²SCAN+rVV10": -0.84, "rev-vdW-DF2": -0.66, "optB88-vdW": -0.7}]}, {"quantity": "the fastest reaction's barrier from the bound molecule, in eV", "methods_and_checks": ["Each member is the first loss from one small, full layer, of a molecule from its better-held half (or of the nearest pairs, for a disulfide). A molecule's going back as it came is left out of the losses by heat. Which sorts were searched depends on what lies near those molecules, such as a proton of the face's, so a difference between members may be their packings' doing. A lower path, or another reaction altogether, may exist. Plane-wave PAW DFT on slabs in the DFT code. Learned potentials proposed the structures, r²SCAN+rVV10 converged them, and any other method is a single point on those. Energies have no zero-point terms. The fastest of the searched reactions is taken for each member, by transition-state theory at 250 °C and 10 Pa, so its sort can change along the series. No rate can exceed the gas's collisions with a site. A star marks what is bound to the surface, and an amorphous face is one small patch, whose sites may not be typical. A product can fall back until its by-product leaves, or until a further step uses it up, which is assumed to take a second. An H atom that splits off an arriving molecule on a metal is assumed not to return. This method's transition states missed our check against measurements: r²SCAN+rVV10 put 18 of 19, mostly of small molecules on silicon and metals, lower against the gas than experiments do, and was off by 0.38 eV on average (76% of their mean size, or 3.7 decades in a rate at 250 °C), and rev-vdW-DF2 by 0.30 eV (59%). A second check judged r²SCAN+rVV10's mean errors by pass marks that we fixed beforehand. Its measurements are mostly of small molecules, and its desorptions mostly of weakly bound ones, near 200 K. The 55 free-energy barriers to desorption from metals were 22% off, mostly too high, which passes, but is no better than guessing one value for all (rev-vdW-DF2 was 30% off, mostly too low, and misses). Without Au and Ag r²SCAN+rVV10's error is 32%, which would miss. The 31 on bare oxides and graphite were 18% off, which passes (rev-vdW-DF2 was 29% off, and misses). The 20 prefactors of desorption were 1.5 decades off, mostly too high, which only just passes, but is no better than guessing one value for all. The 16 free-energy barriers to a first reaction on metals were 26% off, mostly too low, which misses (rev-vdW-DF2 was 26% off, mostly too low, and misses). The 14 free-energy barriers to a layer's decomposition on metals were 51% off, mostly too high, which misses, and is no better than guessing one value for all (rev-vdW-DF2 was 50% off, and misses). The worst was four times too high, in a perfect layer that left its fragments no free site, and 3 more layers gave no value. The 10 chances that a precursor reacts at a collision were 4.2 decades off, too high in 8, which misses, and is no better than guessing one value for all (rev-vdW-DF2 was 4.0 decades off, too high in 8, and misses). About half of those references are our estimates from the dose that saturates a face, whereas the calculation is for its best site. The 12 chances that H₂ or CH₄ reacts at a collision with a metal were 1.6 decades off, too high in 12, which passes (rev-vdW-DF2 was 1.0 decades off, too high in 10, and passes). The 43 full layers' densities were 27% off, which misses. On metals the outcome was right for 42 of 43 molecules that react on heating, and 18 of 27 that leave whole, which misses. Another 5 of its slowest cases hadn't ended. No rate was checked for a precursor of Mo, Ru or Hf, on a native oxide, or for any precursor on a layer. These are calculated steps on ideal slabs, and no forecast of whether or where a film grows, even where the methods agree. A rule that we built on such steps called 22 of 50 published cases of selective deposition rightly (44%), where always saying “no selectivity” gets 25."], "members": [{"member": "amorphous HfO₂ with 6.7 OH per nm²", "note": "C₁₁H₁₉O₂* + H₂O → Hthd + OH*. In r²SCAN+rVV10 its products lie 0.45 eV above that top, which can matter more to its rate. ", "r²SCAN+rVV10": 1.85, "rev-vdW-DF2": 1.82, "optB88-vdW": 1.86, "HSE06-D3(BJ)": 1.91, "ωB97M-V": 1.87}, {"member": "amorphous SiO₂ with 4.1 OH per nm²", "note": "C₁₁H₁₉O₂* + H₂O → Hthd + OH*. The layer is crowded, in that its weakest molecule gains up to 0.5 eV less than a lone one in r²SCAN+rVV10. Any one molecule's loss can relieve that, so a fast loss may only thin the layer.", "r²SCAN+rVV10": 1.23, "rev-vdW-DF2": 1.16, "optB88-vdW": 1.21, "HSE06-D3(BJ)": 1.24, "ωB97M-V": 1.36}, {"member": "amorphous Si₃N₄ with 4.3 NH₂ and 4.3 NH per nm²", "note": "C₁₁H₁₉O₂* + H₂O → Hthd + OH*.", "r²SCAN+rVV10": 0.93, "rev-vdW-DF2": 0.84, "optB88-vdW": 0.94, "HSE06-D3(BJ)": 0.93, "ωB97M-V": 1.14}, {"member": "bare Cu(111)", "note": "C₁₁H₁₉O₂* + H₂O → Hthd + OH*. In r²SCAN+rVV10 its products lie 0.95 eV above that top, which can matter more to its rate. Its cell is the wider one. The face has rearranged under the bound molecule, in that 3 of its Cu–O bonds parted. The binding includes that, and no barrier to it was searched for. ", "r²SCAN+rVV10": 0.43, "rev-vdW-DF2": 0.35, "optB88-vdW": 0.4}, {"member": "bare Ru(0001)", "note": "C₁₁H₁₉O₂* + H₂O → Hthd + OH*. In r²SCAN+rVV10 its products lie 1.59 eV above that top, which can matter more to its rate. Its cell is the wider one. The layer is crowded, in that its weakest molecule gains 1.6 eV less than a lone one in r²SCAN+rVV10. Any one molecule's loss can relieve that, so a fast loss may only thin the layer. ", "r²SCAN+rVV10": 0.54, "rev-vdW-DF2": 0.53, "optB88-vdW": 0.53}]}, {"quantity": "the fastest reaction's effective free-energy barrier G at 250 °C and 10 Pa, in eV, such that its rate for a site is (kT/h) exp(−G/kT)", "methods_and_checks": ["Each member is the first loss from one small, full layer, of a molecule from its better-held half (or of the nearest pairs, for a disulfide). A molecule's going back as it came is left out of the losses by heat. Which sorts were searched depends on what lies near those molecules, such as a proton of the face's, so a difference between members may be their packings' doing. A lower path, or another reaction altogether, may exist. Plane-wave PAW DFT on slabs in the DFT code. Learned potentials proposed the structures, r²SCAN+rVV10 converged them, and any other method is a single point on those. Energies have no zero-point terms. The fastest of the searched reactions is taken for each member, by transition-state theory at 250 °C and 10 Pa, so its sort can change along the series. No rate can exceed the gas's collisions with a site. A star marks what is bound to the surface, and an amorphous face is one small patch, whose sites may not be typical. A product can fall back until its by-product leaves, or until a further step uses it up, which is assumed to take a second. An H atom that splits off an arriving molecule on a metal is assumed not to return. This method's transition states missed our check against measurements: r²SCAN+rVV10 put 18 of 19, mostly of small molecules on silicon and metals, lower against the gas than experiments do, and was off by 0.38 eV on average (76% of their mean size, or 3.7 decades in a rate at 250 °C), and rev-vdW-DF2 by 0.30 eV (59%). A second check judged r²SCAN+rVV10's mean errors by pass marks that we fixed beforehand. Its measurements are mostly of small molecules, and its desorptions mostly of weakly bound ones, near 200 K. The 55 free-energy barriers to desorption from metals were 22% off, mostly too high, which passes, but is no better than guessing one value for all (rev-vdW-DF2 was 30% off, mostly too low, and misses). Without Au and Ag r²SCAN+rVV10's error is 32%, which would miss. The 31 on bare oxides and graphite were 18% off, which passes (rev-vdW-DF2 was 29% off, and misses). The 20 prefactors of desorption were 1.5 decades off, mostly too high, which only just passes, but is no better than guessing one value for all. The 16 free-energy barriers to a first reaction on metals were 26% off, mostly too low, which misses (rev-vdW-DF2 was 26% off, mostly too low, and misses). The 14 free-energy barriers to a layer's decomposition on metals were 51% off, mostly too high, which misses, and is no better than guessing one value for all (rev-vdW-DF2 was 50% off, and misses). The worst was four times too high, in a perfect layer that left its fragments no free site, and 3 more layers gave no value. The 10 chances that a precursor reacts at a collision were 4.2 decades off, too high in 8, which misses, and is no better than guessing one value for all (rev-vdW-DF2 was 4.0 decades off, too high in 8, and misses). About half of those references are our estimates from the dose that saturates a face, whereas the calculation is for its best site. The 12 chances that H₂ or CH₄ reacts at a collision with a metal were 1.6 decades off, too high in 12, which passes (rev-vdW-DF2 was 1.0 decades off, too high in 10, and passes). The 43 full layers' densities were 27% off, which misses. On metals the outcome was right for 42 of 43 molecules that react on heating, and 18 of 27 that leave whole, which misses. Another 5 of its slowest cases hadn't ended. No rate was checked for a precursor of Mo, Ru or Hf, on a native oxide, or for any precursor on a layer. These are calculated steps on ideal slabs, and no forecast of whether or where a film grows, even where the methods agree. A rule that we built on such steps called 22 of 50 published cases of selective deposition rightly (44%), where always saying “no selectivity” gets 25."], "members": [{"member": "amorphous HfO₂ with 6.7 OH per nm²", "note": "C₁₁H₁₉O₂* + H₂O → Hthd + OH*. In r²SCAN+rVV10 its products lie 0.45 eV above that top, which can matter more to its rate. In r²SCAN+rVV10 that rate is 10^-6.8 s⁻¹. ", "rev-vdW-DF2": 2.17, "optB88-vdW": 2.11, "HSE06-D3(BJ)": 2.26, "ωB97M-V": 2.07}, {"member": "amorphous SiO₂ with 4.1 OH per nm²", "note": "C₁₁H₁₉O₂* + H₂O → Hthd + OH*. In r²SCAN+rVV10 that rate is 10^-6.5 s⁻¹. The layer is crowded, in that its weakest molecule gains up to 0.5 eV less than a lone one in r²SCAN+rVV10. Any one molecule's loss can relieve that, so a fast loss may only thin the layer.", "r²SCAN+rVV10": 2.03, "rev-vdW-DF2": 2.07, "optB88-vdW": 2.05, "HSE06-D3(BJ)": 2.18, "ωB97M-V": 2.23}, {"member": "amorphous Si₃N₄ with 4.3 NH₂ and 4.3 NH per nm²", "note": "C₁₁H₁₉O₂* + H₂O → Hthd + OH*. In r²SCAN+rVV10 that rate is 10^-5.4 s⁻¹.", "r²SCAN+rVV10": 1.92, "rev-vdW-DF2": 1.91, "optB88-vdW": 1.97, "HSE06-D3(BJ)": 2.04, "ωB97M-V": 2.23}, {"member": "bare Cu(111)", "note": "C₁₁H₁₉O₂* + H₂O → Hthd + OH*. In r²SCAN+rVV10 its products lie 0.95 eV above that top, which can matter more to its rate. In r²SCAN+rVV10 that rate is 10^-0.8 s⁻¹. Its cell is the wider one. The face has rearranged under the bound molecule, in that 3 of its Cu–O bonds parted. The binding includes that, and no barrier to it was searched for. ", "r²SCAN+rVV10": 1.43, "rev-vdW-DF2": 1.14, "optB88-vdW": 1.45}, {"member": "bare Ru(0001)", "note": "C₁₁H₁₉O₂* + H₂O → Hthd + OH*. In r²SCAN+rVV10 its products lie 1.59 eV above that top, which can matter more to its rate. In r²SCAN+rVV10 that rate is 10^1.0 s⁻¹. Its cell is the wider one. The layer is crowded, in that its weakest molecule gains 1.6 eV less than a lone one in r²SCAN+rVV10. Any one molecule's loss can relieve that, so a fast loss may only thin the layer. ", "r²SCAN+rVV10": 1.25, "rev-vdW-DF2": 0.87, "optB88-vdW": 0.97}]}]}